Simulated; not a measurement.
{"formula": "Sr2Ti6O13", "space_group": "C2/m", "property": "infrared spectrum", "method": {"name": "r²SCAN+U (U = 1.4 eV on Ti), from the harmonic vibrations at Γ and the Born charges, with those charges from Berry phases, and with the electronic permittivity in HSE06", "program": "dft", "known_error": "In our tests of r²SCAN on 200 measured infrared and Raman lines of 41 crystals, half of the frequencies were within 1.6% and nine in ten within 7%, soft ones worst, but no intensity was compared with a measurement; none of those tests was on a magnet."}, "notes": ["By symmetry, the optical modes are 20Ag + 10Bg, seen in Raman spectra alone; and 10Au + 20Bu, seen in infrared spectra alone.", "The magnetic order has less symmetry than the atoms, and the modes are averaged over its domains, so any splitting that it causes is left out.", "The lines are at their harmonic, transverse frequencies. Stability away from Γ wasn't calculated. Intensities are areas, averaged over directions and for a mole of the formula as it's written. A relative one has the largest as 100, and is null where symmetry forbids the line. Brackets give the direction of the field that is absorbed. Only the main shares of the kinetic energy are given. A line with no motion named may still stretch bonds.", "The remaining notes are on the crystal's structure and ground state.", "r²SCAN+U can choose the wrong magnetic order, or give one to a crystal that really has none.", "A U can give moments to a compound with one d electron that really has none, as it does the metal SrVO₃, and VO₂, whose ions really pair."], "caution": "Some of these results are doubtful; see the notes after them.", "values": {"infrared_active_lines": 30, "strongest_line_cm-1": 603, "its_intensity_km_per_mol": 5245, "total_intensity_km_per_mol": 33629, "highest_polar_longitudinal_frequency_cm-1": 920, "lines": [{"frequency_cm-1": 62, "symmetry": "Bu (⊥ b)", "relative_intensity": 10, "raman_active": false, "kinetic_energy": "Sr 68%, O 21%"}, {"frequency_cm-1": 77, "symmetry": "Ag", "relative_intensity": null, "raman_active": true, "kinetic_energy": "Sr 96%"}, {"frequency_cm-1": 83, "symmetry": "Bg", "relative_intensity": null, "raman_active": true, "kinetic_energy": "Sr 95%"}, {"frequency_cm-1": 91, "symmetry": "Ag", "relative_intensity": null, "raman_active": true, "kinetic_energy": "Sr 93%"}, {"frequency_cm-1": 94, "symmetry": "Au (∥ b)", "relative_intensity": 9, "raman_active": false, "kinetic_energy": "Sr 70%, Ti 16%"}, {"frequency_cm-1": 122, "symmetry": "Bu (⊥ b)", "relative_intensity": 14, "raman_active": false, "kinetic_energy": "Sr 69%, O 22%"}, {"frequency_cm-1": 132, "symmetry": "Au (∥ b)", "relative_intensity": 2, "raman_active": false, "kinetic_energy": "Ti 68%, O 31%"}, {"frequency_cm-1": 134, "symmetry": "Bu (⊥ b)", "relative_intensity": 0, "raman_active": false, "kinetic_energy": "O 63%, Ti 35%"}, {"frequency_cm-1": 141, "symmetry": "Ag", "relative_intensity": null, "raman_active": true, "kinetic_energy": "Ti 59%, O 38%"}, {"frequency_cm-1": 158, "symmetry": "Bg", "relative_intensity": null, "raman_active": true, "kinetic_energy": "Ti 75%, O 22%"}, {"frequency_cm-1": 169, "symmetry": "Bg", "relative_intensity": null, "raman_active": true, "kinetic_energy": "Ti 80%, O 19%"}, {"frequency_cm-1": 171, "symmetry": "Ag", "relative_intensity": null, "raman_active": true, "kinetic_energy": "Ti 56%, O 43%"}, {"frequency_cm-1": 175, "symmetry": "Bu (⊥ b)", "relative_intensity": 18, "raman_active": false, "kinetic_energy": "Ti 52%, O 44%"}, {"frequency_cm-1": 188, "symmetry": "Bg", "relative_intensity": null, "raman_active": true, "kinetic_energy": "Ti 57%, O 42%"}, {"frequency_cm-1": 197, "symmetry": "Au (∥ b)", "relative_intensity": 32, "raman_active": false, "kinetic_energy": "Ti 81%, O 19%"}, {"frequency_cm-1": 212, "symmetry": "Au (∥ b)", "relative_intensity": 9, "raman_active": false, "kinetic_energy": "O 95%"}, {"frequency_cm-1": 218, "symmetry": "Ag", "relative_intensity": null, "raman_active": true, "kinetic_energy": "Ti 56%, O 43%"}, {"frequency_cm-1": 232, "symmetry": "Bu (⊥ b)", "relative_intensity": 65, "raman_active": false, "kinetic_energy": "O 54%, Ti 43%"}, {"frequency_cm-1": 233, "symmetry": "Bg", "relative_intensity": null, "raman_active": true, "kinetic_energy": "O 83%, Ti 17%"}, {"frequency_cm-1": 248, "symmetry": "Ag", "relative_intensity": null, "raman_active": true, "kinetic_energy": "Ti 54%, O 44%"}, {"frequency_cm-1": 253, "symmetry": "Au (∥ b)", "relative_intensity": 5, "raman_active": false, "kinetic_energy": "O 78%, Ti 22%"}, {"frequency_cm-1": 258, "symmetry": "Bu (⊥ b)", "relative_intensity": 12, "raman_active": false, "kinetic_energy": "O 67%, Ti 33%"}, {"frequency_cm-1": 263, "symmetry": "Bg", "relative_intensity": null, "raman_active": true, "kinetic_energy": "O 66%, Ti 34%"}, {"frequency_cm-1": 272, "symmetry": "Ag", "relative_intensity": null, "raman_active": true, "kinetic_energy": "Ti 52%, O 48%"}, {"frequency_cm-1": 279, "symmetry": "Bu (⊥ b)", "relative_intensity": 17, "raman_active": false, "kinetic_energy": "O 55%, Ti 45%"}, {"frequency_cm-1": 285, "symmetry": "Ag", "relative_intensity": null, "raman_active": true, "kinetic_energy": "O 85%"}, {"frequency_cm-1": 292, "symmetry": "Au (∥ b)", "relative_intensity": 2, "raman_active": false, "kinetic_energy": "O 80%, Ti 19%"}, {"frequency_cm-1": 294, "symmetry": "Bu (⊥ b)", "relative_intensity": 2, "raman_active": false, "kinetic_energy": "O 58%, Ti 42%"}, {"frequency_cm-1": 299, "symmetry": "Au (∥ b)", "relative_intensity": 42, "raman_active": false, "kinetic_energy": "O 83%, Ti 17%"}, {"frequency_cm-1": 300, "symmetry": "Bg", "relative_intensity": null, "raman_active": true, "kinetic_energy": "O 91%"}, {"frequency_cm-1": 312, "symmetry": "Ag", "relative_intensity": null, "raman_active": true, "kinetic_energy": "O 70%, Ti 29%"}, {"frequency_cm-1": 332, "symmetry": "Bu (⊥ b)", "relative_intensity": 12, "raman_active": false, "kinetic_energy": "O 52%, Ti 48%"}, {"frequency_cm-1": 343, "symmetry": "Ag", "relative_intensity": null, "raman_active": true, "kinetic_energy": "O 56%, Ti 44%"}, {"frequency_cm-1": 362, "symmetry": "Bu (⊥ b)", "relative_intensity": 0, "raman_active": false, "kinetic_energy": "O 85%, Ti 15%"}, {"frequency_cm-1": 376, "symmetry": "Ag", "relative_intensity": null, "raman_active": true, "kinetic_energy": "O 69%, Ti 31%"}, {"frequency_cm-1": 398, "symmetry": "Ag", "relative_intensity": null, "raman_active": true, "kinetic_energy": "O 84%, Ti 16%"}, {"frequency_cm-1": 399, "symmetry": "Bu (⊥ b)", "relative_intensity": 27, "raman_active": false, "kinetic_energy": "O 85%", "motion": "stretches Ti–O"}, {"frequency_cm-1": 418, "symmetry": "Bu (⊥ b)", "relative_intensity": 4, "raman_active": false, "kinetic_energy": "O 67%, Ti 33%"}, {"frequency_cm-1": 419, "symmetry": "Au (∥ b)", "relative_intensity": 41, "raman_active": false, "kinetic_energy": "O 89%", "motion": "stretches Ti–O"}, {"frequency_cm-1": 422, "symmetry": "Ag", "relative_intensity": null, "raman_active": true, "kinetic_energy": "O 78%, Ti 22%", "motion": "stretches Ti–O"}, {"frequency_cm-1": 437, "symmetry": "Bu (⊥ b)", "relative_intensity": 15, "raman_active": false, "kinetic_energy": "O 76%, Ti 24%"}, {"frequency_cm-1": 451, "symmetry": "Bu (⊥ b)", "relative_intensity": 13, "raman_active": false, "kinetic_energy": "O 85%, Ti 15%", "motion": "stretches Ti–O"}, {"frequency_cm-1": 470, "symmetry": "Ag", "relative_intensity": null, "raman_active": true, "kinetic_energy": "O 77%, Ti 23%"}, {"frequency_cm-1": 477, "symmetry": "Ag", "relative_intensity": null, "raman_active": true, "kinetic_energy": "O 93%"}, {"frequency_cm-1": 480, "symmetry": "Bu (⊥ b)", "relative_intensity": 12, "raman_active": false, "kinetic_energy": "O 77%, Ti 22%"}, {"frequency_cm-1": 505, "symmetry": "Bu (⊥ b)", "relative_intensity": 25, "raman_active": false, "kinetic_energy": "O 74%, Ti 25%"}, {"frequency_cm-1": 512, "symmetry": "Ag", "relative_intensity": null, "raman_active": true, "kinetic_energy": "O 58%, Ti 41%", "motion": "stretches Ti–O"}, {"frequency_cm-1": 534, "symmetry": "Bg", "relative_intensity": null, "raman_active": true, "kinetic_energy": "O 89%", "motion": "stretches Ti–O"}, {"frequency_cm-1": 534, "symmetry": "Ag", "relative_intensity": null, "raman_active": true, "kinetic_energy": "O 69%, Ti 30%", "motion": "stretches Ti–O"}, {"frequency_cm-1": 539, "symmetry": "Bg", "relative_intensity": null, "raman_active": true, "kinetic_energy": "O 95%", "motion": "stretches Ti–O"}, {"frequency_cm-1": 544, "symmetry": "Au (∥ b)", "relative_intensity": 45, "raman_active": false, "kinetic_energy": "O 93%", "motion": "stretches Ti–O"}, {"frequency_cm-1": 603, "symmetry": "Bu (⊥ b)", "relative_intensity": 100, "raman_active": false, "kinetic_energy": "O 96%", "motion": "stretches Ti–O"}, {"frequency_cm-1": 629, "symmetry": "Ag", "relative_intensity": null, "raman_active": true, "kinetic_energy": "O 71%, Ti 29%", "motion": "stretches Ti–O"}, {"frequency_cm-1": 637, "symmetry": "Au (∥ b)", "relative_intensity": 16, "raman_active": false, "kinetic_energy": "O 88%", "motion": "stretches Ti–O"}, {"frequency_cm-1": 645, "symmetry": "Bg", "relative_intensity": null, "raman_active": true, "kinetic_energy": "O 90%", "motion": "stretches Ti–O"}, {"frequency_cm-1": 677, "symmetry": "Bu (⊥ b)", "relative_intensity": 34, "raman_active": false, "kinetic_energy": "O 85%, Ti 15%", "motion": "stretches Ti–O"}, {"frequency_cm-1": 707, "symmetry": "Ag", "relative_intensity": null, "raman_active": true, "kinetic_energy": "O 87%", "motion": "stretches Ti–O"}, {"frequency_cm-1": 718, "symmetry": "Bu (⊥ b)", "relative_intensity": 50, "raman_active": false, "kinetic_energy": "O 85%", "motion": "stretches Ti–O"}, {"frequency_cm-1": 769, "symmetry": "Ag", "relative_intensity": null, "raman_active": true, "kinetic_energy": "O 83%, Ti 17%", "motion": "stretches Ti–O"}, {"frequency_cm-1": 865, "symmetry": "Bu (⊥ b)", "relative_intensity": 7, "raman_active": false, "kinetic_energy": "O 86%", "motion": "stretches Ti–O"}]}, "structure": {"cell": {"a": 14.824, "b": 3.894, "c": 9.111, "beta": 98.34}, "sites": [["Sr", "4i", 0.4514, 0, 0.2213], ["Ti", "4i", 0.1209, 0, 0.0982], ["Ti", "4i", 0.1644, 0, 0.4435], ["Ti", "4i", 0.2446, 0, 0.7745], ["O", "2a", 0, 0, 0], ["O", "4i", 0.0647, 0, 0.2996], ["O", "4i", 0.1249, 0, 0.6205], ["O", "4i", 0.1656, 0, 0.9153], ["O", "4i", 0.2362, 0, 0.2494], ["O", "4i", 0.3006, 0, 0.5692], ["O", "4i", 0.376, 0, 0.8862]], "relaxed_in": "r²SCAN+U (U = 1.4 eV on Ti)", "starting_structure": "a measured one from the Crystallography Open Database"}, "ground_state": {"method": "r²SCAN+U", "program": "dft", "energy_above_hull_meV_per_atom": 14, "magnetic_order": "antiferromagnetic"}, "notes_on_the_results": {"notes": ["The field's k-mesh was a little too coarse. So HSE06's response is corrected by half of the change that PBEsol+U shows from that mesh to a converged one, since HSE06's electronic permittivity changed by about that share in our tests. Uncorrected, the mean electronic permittivity is 6.17. In our tests HSE06's electronic permittivity was 5% below the measured one in MnO, and 7 to 25% below PBEsol+U's in four oxides.", "The Born charges, as means over directions and each element's atoms, are 2.90 for Sr, 4.65 for Ti and −2.59 for O."]}, "run_times": {"this_property": ["r²SCAN+U finite-difference Γ-point phonons with their ground state (42 atoms, 48 k-points, spin-polarised): 4.2 h on 16 vCPUs (AMD EPYC).", "r²SCAN+U single point with Berry-phase polarisation, 64 runs (42 atoms, 100 k-points, spin-polarised): 6.2 to 13 min each on 16 vCPUs (AMD EPYC), summing to 11 h.", "HSE06 single point (42 atoms, 18 k-points, spin-polarised): 25 min on 16 vCPUs (Intel Xeon).", "HSE06 DFPT permittivity and Born charges with their ground state (42 atoms, 18 k-points, spin-polarised): 2.0 h on 32 vCPUs (AMD EPYC).", "PBEsol+U single point, 3 runs (42 atoms, spin-polarised): from 17 s (3×3×3 k-mesh) to 96 s (80 k-points) on 16 vCPUs (AMD EPYC), summing to 2.2 min.", "PBEsol+U search for the lowest filling of the orbitals (42 atoms, 8 k-points, spin-polarised, light settings): 50 s on 16 vCPUs (AMD EPYC).", "PBEsol+U single point with band energies, 2 runs (42 atoms, 80 k-points, spin-polarised): 1.7 min (bands at 66 k-points) and 9.2 min (bands at 106 k-points) on 16 vCPUs (AMD EPYC).", "PBEsol+U DFPT permittivity and Born charges with their ground state (42 atoms, 18 k-points, spin-polarised): 11 min on 16 vCPUs (AMD EPYC).", "PBEsol+U DFPT permittivity and Born charges with their ground state (42 atoms, 48 k-points, 4×4×4 k-mesh for the field's response in a reduced basis, spin-polarised): 9.8 min on 32 vCPUs (AMD EPYC).", "Together these used 327 vCPU-hours."]}}